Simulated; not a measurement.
{"property": "adsorption energy", "adsorbate": "SiMe3Cl", "adsorbate_name": "chlorotrimethylsilane", "adsorbate_formula": "C3H9ClSi", "surface": "bare cubic TaN(100), distorted", "series": ["Adsorption of trimethylsilyl compounds, Me3SiX, on bare cubic TaN(100), distorted, changing the group X", "Adsorption of the methylchlorosilanes on bare cubic TaN(100), distorted, changing the number of Cl", "Adsorption of SiMe3Cl on the bare (100) faces of cubic nitrides and carbides, changing the compound"], "definition": "The energy of the slab with one adsorbate, less those of the relaxed clean slab and the free adsorbate, so that a negative one means binding. It has no zero-point, thermal or spin–orbit term.", "method": "Plane-wave PAW DFT, with a dipole correction and Gaussian smearing of 0.2 eV, extrapolated to none. r²SCAN+rVV10 relaxed the slabs at a cutoff of 570 eV with a Γ-centred 3×3 mesh. rev-vdW-DF2 and vdW-DF2 each relaxed the lowest structure and its references again, with no search of its own (so a looser form may be lower in it) and with the slab scaled to its own lattice, at 510 eV (570 for vdW-DF2). The free adsorbate is in a box, at Γ with 0.01 eV of smearing, relaxed from a conformer that the learned potential OrbMol chose. The DFT code's cutoffs are the middle of a smooth edge, and its single points have its search for lower electronic states. The slab's runs have no spin.", "slab": "The slab was cut from the bulk crystal, with 3 atomic layers. The lowest is held at the bulk's places. The best arrangements from annealing with the learned potential PET-MAD-S were at most 0.01 eV lower in DFT. Its cell has 48 Ta and 48 N, and one adsorbate on one side, which is 0.65 per nm².", "search": "The learned potential PET-MAD with D3 and another learned potential proposed poses from 240 starts and 48 further moves. DFT took a few steps in 13 trials, and went on to relax 7. The search was for the whole molecule, and didn't look for its reactions, whose products may lie much lower. Starts were put in contact, so a barrier may lie between the gas and a structure here.", "known_errors": "Against 5 measured energies of small molecules on RuO₂, IrO₂ and TiN, r²SCAN+rVV10 failed our check. It missed them by 0.47 eV on average (41% of their mean), mostly binding too strongly. The other methods' errors in the energies were 31% in rev-vdW-DF2, 17% in vdW-DF2 and 36% in RPBE. None of those adsorbates had Cl or Si. Against the RPA on its own structures, on Cu, Ru, Mo and TiN, r²SCAN+rVV10 bound molecules more strongly by 0.42 eV on average (44%, in 38 cases), and atoms and radicals by 0.45 eV (12%, in 17). rev-vdW-DF2 did so by 21% and 13%. In 70 random cases, two searches that were at least as thorough as this one differed by over 0.05 eV in five (by up to 1.2 eV, or about 50%), and in a sixth only one of them found a minimum with the molecule whole. So a lower structure is missed in a few per cent or more. In 25 cases, 1.3 to 2 times the area moved the energy by 0.02 eV on average (1%), and 0.19 at most. On ten metallic faces two more held layers moved CO's and O's energies by 0.06 eV on average (2%), and by 0.13 at most. ", "notes": ["Real cubic TaN has vacancies. This perfect, thin slab distorts, which lifts one top N in four and lowers the energy by about 0.17 eV for each top Ta. That pattern is this cell's, not a measured one, and an adsorbate can change it.", "The energies here count from a higher, metastable form."], "adsorption_energy_eV": {"r²SCAN+rVV10": -0.83, "rev-vdW-DF2": -0.66, "vdW-DF2": -0.55}, "agreement": "The 3 functionals agree on the sign. They span 0.28 eV, or 34% of r²SCAN+rVV10's value.", "lower_product_from_another_start": {"about": "So in r²SCAN+rVV10 the whole adsorbate is at best metastable. The barrier to this wasn't calculated and may be high, and other products may lie lower.", "binding": "It is split into C3H9Si (bonded to the surface's Ta) and Cl (bonded to the surface's Ta). Within the adsorbate 1 Si–Cl bond opened.", "energy_from_the_same_zero_eV": {"r²SCAN+rVV10": -2.17, "rev-vdW-DF2": -1.86, "vdW-DF2": -1.69}}, "log10_of_the_desorption_rate_per_s": {"about": "Only an estimate, which takes the binding energy for the barrier. Its prefactor of 1e16 per second is assumed, and could be off by two or three powers of ten. Each 0.1 eV of error in the energy is about another, and r²SCAN+rVV10 mostly binds too strongly, so the true rate is probably higher, and may lie outside the range. A reaction may come first.", "150 °C": {"r²SCAN+rVV10": 6, "range_over_the_functionals": [6, 9]}, "300 °C": {"r²SCAN+rVV10": 9, "range_over_the_functionals": [9, 11]}}, "in_r²SCAN+rVV10": {"geometry": {"about": "A bond here is a distance within 0.4 Å of the sum of two covalent radii, or 0.3 Å with H.", "binding": "Its Cl is bonded to 1 Ta of the surface.", "bonds_to_the_surface": {"adsorbate Cl (which had bonds to 1 Si) to surface Ta (which had 5 N among its neighbours)": {"ang": [2.73], "bond_index_ICOBI": [0.27]}}, "height_of_its_lowest_Cl_over_the_outermost_N_ang": 2.07, "its_most_changed_bonds_free_and_adsorbed_ang": {"Si–Cl": [[2.081, 2.131]]}, "largest_move_in_the_slab_but_for_H_ang": {"N": 0.15}, "shortest_distance_to_its_periodic_images_ang": 8.53}, "parts_of_the_energy_eV": {"straining_the_slab": 0.07, "straining_the_adsorbate": 0.06, "joining_the_two_in_those_shapes": -0.96}, "rVV10's_term_within_the_whole_eV": -0.49, "bader_charges_e": {"net_on_the_adsorbate's_atoms": -0.02, "at_its_closest_bonds_before_and_after": {"adsorbate Cl (which had bonds to 1 Si)": [-0.81, -0.79], "surface Ta (which had 5 N among its neighbours)": [1.81, 1.89]}}, "dipole_of_the_free_adsorbate_debye": 2.26, "work_function_clean_and_covered_eV": [3.35, 2.62], "d_band_centre_of_the_clean_site_from_the_fermi_level_eV": {"Ta": 0.54}, "other_relaxed_structures": [{"binding": "Its Cl is bonded to 1 Ta of the surface.", "closest_bonds": ["adsorbate Cl (which had bonds to 1 Si) to surface Ta (which had 5 N among its neighbours), 2.71 Å"], "energy_from_the_same_zero_eV": -0.8}], "structure": {"about": "In Å, from the slab's nearest atom, with z along the outward normal.", "cell_ang": [[12.409, 0.0, 0.0], [0.0, 12.409, 0.0], [0.0, 0.0, 26.0]], "adsorbate": ["Si -1.05 -1.75 3.87", "C -0.39 -0.14 3.23", "H -0.46 0.64 4.00", "H 0.66 -0.22 2.94", "H -0.98 0.22 2.38", "C -0.47 -2.08 5.60", "H -0.90 -1.35 6.28", "H -0.78 -3.07 5.94", "H 0.61 -2.02 5.67", "C -2.88 -1.92 3.69", "H -3.23 -2.91 3.96", "H -3.39 -1.19 4.34", "H -3.21 -1.71 2.66", "Cl -0.16 -3.34 2.76"], "nearest_atoms_of_the_slab": ["Ta 0.00 0.00 0.00", "N -1.62 1.58 0.18", "Ta -0.02 -3.06 0.05", "N 1.43 -1.51 0.57", "N -4.79 -1.53 0.33", "N -1.69 -1.53 0.15", "Ta -3.34 -3.18 0.01", "Ta -3.34 0.12 0.02", "N 1.50 -4.65 0.34", "N 1.49 1.58 0.36", "N -1.63 -4.65 0.15", "Ta 2.91 -0.08 0.03", "N -4.74 -4.64 0.74"]}}, "as_the_other_functionals_relaxed_it": {"rev-vdW-DF2": {"lattice_longer_by_percent": 0.4, "bond_from_its_Cl_to_Ta_ang": 2.73}, "vdW-DF2": {"lattice_longer_by_percent": 2.9, "bond_from_its_Cl_to_Ta_ang": 2.94, "note": "Relaxed again without the adsorbate, its slab ended 0.05 eV below its first form in this functional, and its energies count from that lower one."}}, "orbital_levels_from_the_vacuum_eV": {"about": "An empty level within 1.2 eV of the vacuum is left out.", "r²SCAN+rVV10": {"free_adsorbate": {"highest_filled": -7.3}}}, "runs_below": "They are those on the slab with its adsorbate, and any that ran out of memory. The references' had like inputs, and are left out with their warnings. The first steps were stopped after six on purpose, which the DFT code can call a failure.", "run_times": ["run in the DFT code that needed more memory, 20 runs: 126 to 370 s each on 8 vCPUs (AMD EPYC, Intel Xeon).", "relaxations with a learned potential, and not DFT (110 atoms): 40 s on one shared H100.", "search for poses with the learned potential PET-MAD-S 1.6.0 and D3 (110 atoms): 967 s on 16 vCPUs (AMD EPYC).", "r²SCAN+rVV10 first steps from several poses in the DFT code, 4 runs (110 atoms): 1,155 to 2,565 s each on 16 vCPUs (AMD EPYC).", "r²SCAN+rVV10 relaxation, 7 runs (110 atoms): 887 to 2,681 s each on 16 vCPUs (AMD EPYC).", "r²SCAN+rVV10 single point, 4 runs (110 atoms): 566 to 1,243 s each on 16 vCPUs (AMD EPYC).", "rev-vdW-DF2 relaxation, 2 runs (110 atoms): 1,233 to 1,507 s each on 16 vCPUs (AMD EPYC).", "rev-vdW-DF2 single point, 2 runs (110 atoms): 182 to 197 s each on 16 vCPUs (AMD EPYC).", "vdW-DF2 relaxation, 2 runs (110 atoms): 1,223 to 1,626 s each on 16 vCPUs (AMD EPYC).", "vdW-DF2 single point, 2 runs (110 atoms): 222 to 239 s each on 16 vCPUs (AMD EPYC)."]}